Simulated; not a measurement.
{"formula": "Li3CuB3O7", "space_group": "P-1", "property": "effective masses", "method": {"name": "r²SCAN without spin–orbit coupling or phonons, as the bare bands' conductivity masses, averaged over each edge's carriers at 300 K", "program": "The DFT code and BoltzTraP2 26.3.1", "known_error": "We have no test on magnets or on bands as narrow as its electrons' and holes', whose masses depend strongly on the functional, and whose real carriers often hop as small polarons."}, "notes": ["A carrier's mass is the harmonic mean over directions.", "The distance to the next band is the least at one k-point, among the states within 0.1 eV of the edge.", "The moments are held in their order, which a real crystal may have lost at 300 K. Another order, even of nearly the same energy, can halve or double a heavy mass.", "Values are capped at 50 mₑ. A heavier mass is only rough, and the interpolation's noise can make it far too light.", "The remaining notes are on the crystal's structure and ground state.", "r²SCAN can choose the wrong magnetic order, or give one to a crystal that really has none."], "caution": "Some of these results are doubtful; see the notes after them.", "structure": {"cell": {"a": 3.288, "b": 8.783, "c": 9.443, "alpha": 84.36, "beta": 88.37, "gamma": 85.82}, "sites": [["Li", "2i", 0.0158, 0.0901, 0.1377], ["Li", "2i", 0.0262, 0.7474, 0.457], ["Li", "2i", 0.4854, 0.9732, 0.3674], ["Cu", "2i", 0.4045, 0.3383, 0.0369], ["B", "2i", 0.0623, 0.2085, 0.8028], ["B", "2i", 0.2323, 0.4861, 0.7513], ["B", "2i", 0.4402, 0.7476, 0.6641], ["O", "2i", 0.0215, 0.9077, 0.2724], ["O", "2i", 0.0927, 0.3514, 0.7147], ["O", "2i", 0.1159, 0.1946, 0.9457], ["O", "2i", 0.2565, 0.608, 0.6485], ["O", "2i", 0.3446, 0.4983, 0.8851], ["O", "2i", 0.4859, 0.202, 0.2069], ["O", "2i", 0.4911, 0.167, 0.4592]], "relaxed_in": "r²SCAN", "starting_structure": "a calculated one from the Materials Project"}, "values": {"electron_mass_mₑ": "over 50", "electron_masses_by_direction_mₑ": {"at 6° from c": "over 50", "at 5° from the normal to the ac plane": "over 50", "at 4° from the normal to the bc plane": "over 50"}, "electron_density_of_states_mass_mₑ": 27, "effective_density_of_conduction_states_at_300_K_per_cm3": 3.5e+21, "distance_to_the_next_conduction_band_of_its_spin_eV": 0.0, "hole_mass_mₑ": 31, "hole_masses_by_direction_mₑ": {"at 2° from c": 14, "at 18° from b": 40, "at 17° from the normal to the bc plane": "over 50"}, "hole_density_of_states_mass_mₑ": 16, "effective_density_of_valence_states_at_300_K_per_cm3": 1.5e+21, "distance_to_the_next_valence_band_of_its_spin_eV": 0.0}, "ground_state": {"method": "r²SCAN", "program": "dft", "energy_above_hull_meV_per_atom": 30, "magnetic_order": "antiferromagnetic"}, "notes_on_the_results": {"notes": ["Electrons: 58 mₑ at 6° from c, 150 at 5° from the normal to the ac plane and 560 at 4° from the normal to the bc plane, with a harmonic mean of 120. Their density-of-states mass, with all bands and valleys, is 26.9 mₑ. At the edge's own wavevector, the next band of its spin lies 0.02 eV higher. Among the states within 0.1 eV of the edge, that vertical distance falls to zero.", "Holes: 14.5 mₑ at 2° from c, 40.4 at 18° from b and 450 at 17° from the normal to the bc plane, with a harmonic mean of 31.2. Their density-of-states mass, with all bands and valleys, is 15.6 mₑ. At the edge's own wavevector, the next band of its spin lies 0.05 eV lower. Among the states within 0.1 eV of the edge, that vertical distance falls to zero.", "The gap of these bands, 2.07 eV, is well under HSE06's, 4.52, but HSE06 can overstate the gaps of such compounds, so either may be the nearer.", "The magnetic cell is twice as large as the crystal's primitive cell. That folds the bands, so the next band can be the same one, brought from another wavevector.", "The remaining notes are on the crystal's structure and ground state.", "Without a U, the gap in r²SCAN of a compound with moments on an open d shell can be several times too narrow."]}, "run_times": {"this_property": ["r²SCAN single point with band energies, 7 runs (56 atoms, 80 k-points, spin-polarised): from 50 s (bands at 1 k-point) to 3.0 min (bands at 160 k-points) on 16 vCPUs (AMD EPYC), summing to 16 min.", "BoltzTraP2, band interpolation and Boltzmann transport (56 atoms, 12 bands, 103 irreducible k-points): 4 s on 4 vCPUs (AMD EPYC).", "Together these used 4.3 vCPU-hours."]}}